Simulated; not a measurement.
{"formula": "Ba5Ag", "space_group": "C2/m", "property": "plasma frequency and Fermi velocity", "method": {"name": "r²SCAN", "program": "The DFT code and BoltzTraP2 26.3.1", "known_error": "In our tests on 28 metals, its plasma frequencies missed the measured ones by 13% in the median and were mostly too high, most of all in the magnets Fe and FeSn, at 1.7 and 2.6 times the measured."}, "notes": ["BoltzTraP2 interpolated the bands from 481 irreducible k-points. The sums over the Fermi surface are at 300 K, without spin–orbit coupling. The plasma frequency is Drude's, unscreened. All electrons are taken to have one mean free path λ, which isn't calculated. Correlations that make electrons heavier are left out.", "These are the figures of the magnetic order that is given, and can change much with that order."], "caution": "The crystal's structure or ground state is in some doubt; see the notes after the results.", "values": {"plasma_frequency_eV": 1.29, "rms_fermi_velocity_1e5_m_per_s": 2.0, "resistivity_times_mean_free_path_1e-16_ohm_m2": 63.1, "lowest_plasma_frequency_eV": 0.71, "highest_plasma_frequency_eV": 1.93, "resistivity_times_mean_free_path_along_best_axis_1e-16_ohm_m2": 29.6, "resistivity_times_mean_free_path_along_worst_axis_1e-16_ohm_m2": 181}, "structure": {"cell": {"a": 15.197, "b": 4.324, "c": 11.03, "beta": 113.65}, "sites": [["Ba", "2a", 0, 0, 0], ["Ba", "4i", 0.3282, 0, 0.2237], ["Ba", "4i", 0.3811, 0, 0.6179], ["Ag", "2c", 0, 0, 0.5]], "relaxed_in": "r²SCAN", "starting_structure": "a calculated one from the Alexandria database"}, "ground_state": {"method": "r²SCAN", "program": "dft", "energy_above_hull_meV_per_atom": 16, "magnetic_order": "antiferromagnetic"}, "notes_on_the_results": {"notes": ["The plasma frequency is 1.93 eV along b, 0.89 along a and 0.71 normal to the ab plane, with a root mean square of 1.29. On their own k-mesh, these sums have 0.89 states per eV and atom at the Fermi level.", "The resistivity times λ is 29.6 × 10⁻¹⁶ Ω m² along b, 122 at 5° from a and 181 at 5° from the normal to the ab plane, with a harmonic mean of 63.1.", "The remaining notes are on the crystal's structure and ground state.", "Only some starts reach its moments, and DFT often gives such a metal moments that the real one lacks, so this one's may not be real."]}, "run_times": {"this_property": ["r²SCAN single point with band energies, 5 runs (6 atoms, 288 k-points, spin-polarised): from 69 s (bands at 320 k-points) to 2.4 min (bands at 198 k-points) on 16 vCPUs, summing to 8.7 min.", "BoltzTraP2, band interpolation and Boltzmann transport, 3 runs (6 atoms, 12 bands): from 2 s (80 irreducible k-points) to 4 s (481 irreducible k-points) on 4 vCPUs (AMD EPYC), summing to 8 s.", "Together these used 2.3 vCPU-hours."]}}